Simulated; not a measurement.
{"formula": "C5H7Cl3N2O", "space_group": "P2_1/c", "property": "Bader charges", "method": {"name": "r²SCAN+rVV10, with Bader's analysis of the density", "program": "our DFT code", "known_error": "In our tests on over 100 crystals, our DFT code's and VASP's mean charges of an element differed by 0.01 e in the median, and by about 0.3 e at most, in perchlorates, where our DFT code's match a calculation with all the electrons."}, "notes": ["Sites are numbered by element in the order of the structure's list, and are given only where an element's atoms differ by 0.05 e or more.", "A Bader charge is not an oxidation state: in a salt it's usually smaller, and in an alloy it also counts how the atoms share the space.", "Our own script averages the atoms' charges, and gives any maximum of the density on a bond between two like atoms of a non-metal or metalloid to those atoms.", "The remaining notes are on the crystal's structure and ground state.", "In a crystal of molecules, the gap in r²SCAN+rVV10 was typically 35 to 45% narrower than by G₀W₀ in our tests."], "structure": {"cell": {"a": 6.57, "b": 16.8, "c": 7.71, "beta": 94.55}, "sites": [["C", "4e", 0.0197, 0.0219, 0.2309], ["C", "4e", 0.0433, 0.1656, 0.2553], ["C", "4e", 0.1183, 0.0915, 0.199], ["C", "4e", 0.1564, 0.5238, 0.1773], ["C", "4e", 0.2272, 0.5949, 0.1209], ["H", "4e", 0.0793, 0.5343, 0.6869], ["H", "4e", 0.0568, 0.2148, 0.7707], ["H", "4e", 0.1835, 0.7166, 0.1183], ["H", "4e", 0.2558, 0.2426, 0.1628], ["H", "4e", 0.3614, 0.6022, 0.0501], ["H", "4e", 0.432, 0.7009, 0.8335], ["H", "4e", 0.4531, 0.7376, 0.4839], ["O", "4e", 0.4775, 0.2174, 0.5658], ["N", "4e", 0.1259, 0.6623, 0.1553], ["N", "4e", 0.1247, 0.2359, 0.2255], ["Cl", "4e", 0.2446, 0.6598, 0.6149], ["Cl", "4e", 0.2804, 0.0633, 0.6329], ["Cl", "4e", 0.334, 0.0919, 0.0876]], "relaxed_in": "r²SCAN+rVV10", "starting_structure": "a measured one from the Crystallography Open Database"}, "values": {"mean_charges_e": {"C": 0.4, "H": 0.43, "O": -1.23, "N": -1.34, "Cl": -0.38}, "charges_of_unlike_sites_e": {"C1": 0.06, "C2": 1.2, "C3": 0.12, "C4": 0.12, "C5": 0.51, "H1": 0.16, "H2": 0.47, "H3": 0.5, "H4": 0.53, "H5": 0.16, "H6": 0.6, "H7": 0.6, "Cl1": -0.75, "Cl2": -0.21, "Cl3": -0.18}, "mean_basin_volumes_Å3": {"C": 9.0, "H": 3.3, "O": 19.0, "N": 15.5, "Cl": 31.1}}, "ground_state": {"method": "r²SCAN+rVV10", "program": "our DFT code", "energy_above_hull_meV_per_atom": 178, "magnetic_order": "none"}, "run_times": {"this_property": ["Our DFT code, r²SCAN+rVV10 single point with Bader charges (72 atoms, 56 k-points): 69 s on 16 vCPUs (Intel Xeon)."]}}